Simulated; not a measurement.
{"formula": "CaAlPO", "space_group": "Pmc2_1", "property": "Bader charges", "method": {"name": "r²SCAN, with Bader's analysis of the density", "program": "our DFT code", "known_error": "In our tests on over 100 crystals, our DFT code's and VASP's mean charges of an element differed by 0.01 e in the median, and by about 0.3 e at most, in perchlorates, where our DFT code's match a calculation with all the electrons."}, "notes": ["A Bader charge is not an oxidation state: in a salt it's usually smaller, and in an alloy it also counts how the atoms share the space.", "Our own script averages the atoms' charges, and gives any maximum of the density on a bond between two like atoms of a non-metal or metalloid to those atoms.", "The remaining notes are on the crystal's structure and ground state.", "The gap in r²SCAN is typically 20 to 30% too narrow, by our tests."], "structure": {"cell": {"a": 3.979, "b": 6.786, "c": 5.634}, "sites": [["Ca", "2a", 0, 0.2122, 0], ["Al", "2b", 0.5, 0.3822, 0.4027], ["P", "2a", 0, 0.2164, 0.5012], ["O", "2b", 0.5, 0.3919, 0.0744]], "relaxed_in": "r²SCAN", "starting_structure": "a calculated one from the Open Quantum Materials Database"}, "values": {"mean_charges_e": {"Ca": 1.51, "Al": 2.38, "P": -2.17, "O": -1.72}, "mean_basin_volumes_Å3": {"Ca": 14.0, "Al": 4.9, "P": 39.8, "O": 17.4}}, "ground_state": {"method": "r²SCAN", "program": "our DFT code", "energy_above_hull_meV_per_atom": 69, "magnetic_order": "none"}, "run_times": {"this_property": ["Our DFT code, r²SCAN single point with Bader charges (8 atoms, 240 k-points): 16 s on 4 vCPUs (AMD EPYC)."]}}